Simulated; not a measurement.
{"formula": "Mg6Ni16Ge7", "space_group": "Fm-3m", "property": "Bader charges", "method": {"name": "r²SCAN, with Bader's analysis of the density", "program": "our DFT code", "known_error": "In our tests on over 100 crystals, our DFT code's and VASP's mean charges of an element differed by 0.01 e in the median, and by about 0.3 e at most, in perchlorates, where our DFT code's match a calculation with all the electrons."}, "notes": ["Sites are numbered by element in the order of the structure's list, and are given only where an element's atoms differ by 0.05 e or more.", "A Bader charge is not an oxidation state: in a salt it's usually smaller, and in an alloy it also counts how the atoms share the space.", "Our own script averages the atoms' charges, and gives any maximum of the density on a bond between two like atoms of a non-metal or metalloid to those atoms.", "Electrons between the atoms, as in an electride, count as an atom's unless the density has a maximum there."], "structure": {"cell": {"a": 11.436}, "sites": [["Mg", "24e", 0.2952, 0, 0], ["Ni", "32f", 0.1186, 0.1186, 0.1186], ["Ni", "32f", 0.3306, 0.3306, 0.3306], ["Ge", "4a", 0, 0, 0], ["Ge", "24d", 0, 0.25, 0.25]], "relaxed_in": "r²SCAN", "starting_structure": "a calculated one from the Materials Project"}, "values": {"mean_charges_e": {"Mg": 1.59, "Ni": -0.47, "Ge": -0.28}, "charges_of_unlike_sites_e": {"Ni1": -0.32, "Ni2": -0.63, "Ge1": -0.09, "Ge2": -0.32}, "mean_basin_volumes_Å3": {"Mg": 6.1, "Ni": 14.3, "Ge": 15.5}}, "ground_state": {"method": "r²SCAN", "program": "our DFT code", "energy_above_hull_meV_per_atom": 0, "magnetic_order": "none"}, "run_times": {"this_property": ["Our DFT code, r²SCAN single point with Bader charges (29 atoms, 6×6×6 k-mesh): 85 s on 4 vCPUs (AMD EPYC)."]}}